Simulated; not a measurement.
{"formula": "BaEuCl2F2", "space_group": "P4mm", "property": "effective masses", "method": {"name": "r²SCAN without spin–orbit coupling or phonons, as the bare bands' conductivity masses, averaged over each edge's carriers at 300 K", "program": "The DFT code and BoltzTraP2 26.3.1", "known_error": "We have no test on magnets or on bands as narrow as its holes', whose masses depend strongly on the functional, and whose real carriers often hop as small polarons."}, "notes": ["A carrier's mass is the harmonic mean over directions.", "The distance to the next band is the least at one k-point, among the states within 0.1 eV of the edge.", "A density-of-states mass is that of one band with both spins which would hold as many carriers.", "Spin–orbit coupling on its heavy atoms can change the masses markedly.", "The moments are held in their order, which a real crystal may have lost at 300 K. Another order, even of nearly the same energy, can halve or double a heavy mass.", "Values are capped at 50 mₑ. A heavier mass is only rough, and the interpolation's noise can make it far too light.", "r²SCAN puts europium's filled 4f states too high, so the holes here may be theirs where a real crystal's aren't.", "The remaining notes are on the crystal's structure and ground state.", "r²SCAN can make the volume of a compound of divalent Eu 5% too small.", "r²SCAN puts europium's filled 4f states too high, so the real gap may be much wider than r²SCAN's.", "r²SCAN can choose the wrong magnetic order, or give one to a crystal that really has none."], "caution": "Some of these results are doubtful; see the notes after them.", "values": {"electron_mass_mₑ": 0.59, "electron_masses_by_direction_mₑ": {"in the ab plane": 0.48, "along c": 1.1}, "electron_density_of_states_mass_mₑ": 0.4, "effective_density_of_conduction_states_at_300_K_per_cm3": 6.4e+18, "conduction_bottom_at": "Γ", "distance_to_the_next_conduction_band_of_its_spin_eV": 0.71, "distance_to_the_conduction_bottom_of_the_other_spin_eV": 0.09, "hole_mass_mₑ": "over 50", "hole_masses_by_direction_mₑ": {"in the ab plane": "over 50", "along c": "over 50"}, "hole_density_of_states_mass_mₑ": 32, "effective_density_of_valence_states_at_300_K_per_cm3": 4.4e+21, "valence_top_at": "A", "distance_to_the_next_valence_band_of_its_spin_eV": 0.0, "distance_to_the_valence_top_of_the_other_spin_eV": "over 3"}, "structure": {"cell": {"a": 4.249, "c": 7.12}, "sites": [["Ba", "1a", 0, 0, 0], ["Eu", "1b", 0.5, 0.5, 0.4091], ["Cl", "1a", 0, 0, 0.5498], ["Cl", "1b", 0.5, 0.5, 0.8401], ["F", "2c", 0.5, 0, 0.2173]], "relaxed_in": "r²SCAN", "starting_structure": "a calculated one from the Open Quantum Materials Database"}, "ground_state": {"method": "r²SCAN", "program": "dft", "energy_above_hull_meV_per_atom": 18, "magnetic_order": "ferromagnetic", "kind_of_order_is_decided_in_this_method": false}, "notes_on_the_results": {"notes": ["Holes, whose edge lies at A: 120 mₑ in the ab plane and 1600 along c, with a harmonic mean of 170. Their density-of-states mass, that of one band with both spins which would hold as many carriers as all their valleys do, is 31.6 mₑ. At the edge's own wavevector, the next band of its spin lies 0.09 eV lower. Among the states within 0.1 eV of the edge, that vertical distance falls to zero. The other spin's edge lies about 4.78 eV lower.", "The gap of these bands, 1.07 eV, is well under HSE06's, 3.18, so their edges may be other states than the real ones, or have other shapes.", "The remaining notes are on the crystal's structure and ground state.", "The magnetic order is undecided, since the lowest states are too close to rank with confidence."]}, "run_times": {"this_property": ["r²SCAN single point with band energies, 4 runs (6 atoms, 288 k-points, spin-polarised): from 31 s (bands at 3 k-points) to 57 s (bands at 50 k-points) on 4 vCPUs (Intel Xeon), summing to 2.9 min.", "r²SCAN single point with band energies, 2 runs (6 atoms, 288 k-points, bands at 320 k-points, spin-polarised): 32 to 42 s each on 16 vCPUs (Intel Xeon).", "BoltzTraP2, band interpolation and Boltzmann transport (6 atoms, 9 bands, 150 irreducible k-points): 17 s on 4 vCPUs (AMD EPYC).", "Together these used 32 vCPU-minutes."]}}